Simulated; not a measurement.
{"formula": "Cu2Ga2SeS3", "space_group": "C2", "property": "point defect", "of": {"defect": "S on Se's site"}, "method": {"name": "r²SCAN supercell at one k-point, searched from several starting structures in PBEsol, corrected for its size, and set against HSE06's band edges", "program": "VASP 6.6.1, with our DFT code for the band edges and the permittivity, and pydefect 0.10.1 for the correction", "known_error": "This sort of defect wasn't checked systematically, but donors' levels deeper than 0.1 eV were 0.4 eV from measured ones on average, and anion vacancies' 0.6 eV; formation energies were 0.5 eV off for Schottky and Frenkel pairs, nearly all in halides, and a like calculation of neutral oxygen vacancies was 0.8 eV off."}, "notes": ["Charges from +2 to −2 were calculated, in a supercell of 48 atoms whose images lie 10.0 Å apart. There, at one mean-value k-point, away from Γ, VASP relaxed 16 defect structures with PBEsol, and then, with r²SCAN, the best at each charge that the defect held. A relaxation stops, often at its first step in the second functional, once it is predicted to gain under 4 meV more in the first or 8 meV in the second, and that gain is counted. One that runs out of steps may have up to 50 meV left. The size correction (after Kumagai and Oba) uses a static permittivity of 9.9 to 10.7 by axis.", "An electron that might trap itself beside it wasn't sought. Only the nearest neighbours are listed, so longer bonds may be left out.", "The remaining notes are on the crystal's structure and ground state.", "r²SCAN puts Cu's and Ag's filled d levels too high, so such a compound's gap is typically 0.6 to 1.1 eV too narrow, and can close."], "caution": "Some of these results are doubtful; see the notes after them.", "values": {"host_band_gap_eV": 1.93, "stable_charges": [0], "transition_levels": [], "formation_energy_with_fermi_level_at_valence_band_top_eV": {"0": -0.01}, "formation_energy_with_fermi_level_in_mid_gap_eV": -0.01, "growth_for_these_energies": {"favours_the_defect": "most", "chemical_potentials_from_elements_at_0_K_eV": {"S": -0.28, "Se": 0.0}, "in_equilibrium_with": ["solid CuGaS₂ from the Materials Project", "solid CuGaSe₂ from the Materials Project"]}}, "structure": {"cell": {"a": 11.926, "b": 5.38, "c": 5.397, "beta": 116.67}, "sites": [["Cu", "4c", 0.1324, 0, 0.8679], ["Ga", "4c", 0.1267, 0.4804, 0.3825], ["Se", "2a", 0, 0.7444, 0], ["S", "2b", 0, 0.2353, 0.5], ["S", "4c", 0.2498, 0.2355, 0.2522]], "relaxed_in": "r²SCAN", "starting_structure": "a calculated one from the Open Quantum Materials Database"}, "ground_state": {"method": "r²SCAN", "program": "our DFT code", "energy_above_hull_meV_per_atom": 5, "magnetic_order": "none"}, "notes_on_the_results": {"notes": ["Aligned by the mean electrostatic potential, HSE06's valence-band top lies 0.67 eV below r²SCAN's, and its conduction-band bottom 0.19 eV above r²SCAN's, whose gap is 1.07 eV with the supercell's settings. Unless it is said below, a deep level stays put while those edges move, so its depth changes by that edge's shift.", "The defect is neutral at every Fermi level, with no level in the gap.", "At a charge of 0, it has 2 Cu at 2.31 Å and 2 Ga at 2.31 Å, where Se had 2 Ga at 2.40 Å and 2 Cu at 2.43 Å.", "These energies put the crystal 5 meV per atom above its competing phases of other formulas, which is within the functional's error, so it is taken as level with them, which narrows the chemical potentials' range or fixes them.", "With the Fermi level at the valence-band top, the formation energy is 5.60 eV at a charge of −2. By these runs that charge is never stable, and in a larger cell the defect may not keep it.", "When neutral it costs about nothing, so it mixes freely with the host."]}, "run_times": {"this_property": ["Our DFT code, r²SCAN single point (8 atoms, 60 k-points): 6 s on 4 vCPUs (AMD EPYC).", "Our DFT code, HSE06 single point (8 atoms, 5×5×5 k-mesh): 72 s on 16 vCPUs (AMD EPYC).", "Our DFT code, r²SCAN single point with band energies (8 atoms, 128 k-points, bands at 4 k-points): 9 s on 4 vCPUs (AMD EPYC).", "Our DFT code, r²SCAN DFPT Γ-point phonons, permittivity and Born charges with their ground state (8 atoms, 128 k-points, 432-point k-mesh for the density and further k-points of its own for the field's response): 2.0 min on 16 vCPUs (AMD EPYC).", "pydefect, finite-size charge corrections, 14 runs: 2 s each on 4 vCPUs (AMD EPYC), summing to 28 s.", "Its runs, timed or not, include those on the perfect crystal, and any on an element, but not those behind its hull of competing phases."]}}